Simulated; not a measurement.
{"formula": "La3YMg", "space_group": "C2/m", "property": "magnetic ground state among collinear orders", "method": {"name": "r²SCAN", "program": "dft", "known_error": "On metals with no moment on V to Ni or in an f shell in our tests, it told rightly whether a magnet has a net moment or is an antiferromagnet in 4 of 7, gave moments to 7 of 18 that have no magnetic order, and made weak magnets' moments several times too large. Its competing phases and elements may have used any of our builds. Put on one zero, their energies agreed within 0.13 meV per atom in nine of ten, but about one magnetic run in fifty ended in another state."}, "notes": ["The moments are spins alone, and a site's is that within a sphere whose radius is about 0.4 of its atom's shortest bond.", "A label such as La1 counts that element's sites, in the structure's order.", "r²SCAN can give a metal moments that are too large, or that the real one lacks, and can choose the wrong order."], "caution": "Some of these results are doubtful; see the notes after them.", "values": {"magnetic_order": "ferrimagnetic", "kind_of_order_is_decided_in_this_method": true, "net_moment_μB_per_formula_unit": 0.35, "magnetisation_T": 0.024, "site_moments_μB": {"La1": -0.14, "La3": 0.06, "Y": 0.23}, "spin_polarisation_at_fermi_level_percent": -1, "list_of_orders": [{"order": "parallel spins on Y with La1 opposed", "energy_meV_per_magnetic_atom": 0}, {"order": "spins opposed in none of the Y–Y pairs at 3.60 Å and all at 6.92 Å", "energy_meV_per_magnetic_atom": 13.6}, {"order": "another order (0.1 μB on Y)", "energy_meV_per_magnetic_atom": 17.5}]}, "structure": {"cell": {"a": 20.388, "b": 3.836, "c": 9.086, "beta": 104.11}, "sites": [["La", "4i", 0.0082, 0, 0.2852], ["La", "4i", 0.1861, 0, 0.3754], ["La", "4i", 0.4008, 0, 0.9711], ["Y", "4i", 0.211, 0, 0.8344], ["Mg", "4i", 0.3953, 0, 0.4113]], "relaxed_in": "r²SCAN", "starting_structure": "a calculated one from the Alexandria database"}, "ground_state": {"method": "r²SCAN", "program": "dft", "energy_above_hull_meV_per_atom": 28}, "notes_on_the_results": {"notes": ["By their coarse meshes of k-points, the list's energies can be several meV off.", "The polarisation is averaged over about 0.1 eV, and is negative since it favours the minority spin.", "Spins are parallel out to 4.00 Å, and opposed in all of the La1–Y pairs at 4.33 Å and in none of the La1–La1 pairs at 5.11 Å.", "This is the lowest state found from 12 collinear starts. The list's distances and energies, per magnetic atom, are from rougher runs with fewer k-points, on the structure relaxed from parallel spins. With the two compared states relaxed and with the full k-points, the best other state whose large spins aren't parallel lies 11.1 meV per magnetic atom higher. The list leaves out further states, from +21 up. The atoms that count as magnetic here are 1/3 of the La and all of the Y."]}}